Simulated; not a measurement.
{"formula": "Cs2PbO3", "space_group": "Cmcm", "property": "lattice thermal conductivity", "of": {"temperature_K": 600}, "method": {"name": "the phonons' Boltzmann equation with three-phonon, four-phonon and isotope scattering, and wave-like tunnelling between branches, on forces from r²SCAN", "program": "The DFT code, phono3py 4.13 and FourPhonon 1.3, with our own scripts for the force constants", "known_error": "In our tests near 300 K, some in PBEsol, crystals that were too anharmonic for this method or had imaginary modes came out at 0.3 to 4 times the measured value."}, "notes": ["The crystal is taken as perfectly ordered, and any mixing of its elements on one kind of site, as in a solid solution, would usually lower the conductivity, and greatly if their masses differ widely.", "An element's sites are numbered in the order in which the structure lists them.", "Wavevectors q are in the reciprocal axes of the conventional cell.", "The vibrations are calculated without spin–orbit coupling, which can shift them with such heavy atoms.", "The remaining notes are on the crystal's structure and ground state.", "The gap in r²SCAN is typically 20 to 30% too narrow, by our tests."], "caution": "Some of these results are doubtful; see the notes after them.", "structure": {"cell": {"a": 11.381, "b": 7.843, "c": 6.087}, "sites": [["Cs", "8g", 0.1627, 0.1459, 0.25], ["Pb", "4c", 0, 0.5889, 0.25], ["O", "4c", 0, 0.849, 0.25], ["O", "8e", 0.3757, 0, 0]], "relaxed_in": "r²SCAN", "starting_structure": "a calculated one from the Materials Project"}, "values": {"conductivity_W_per_m_K": null}, "ground_state": {"method": "r²SCAN", "program": "dft", "energy_above_hull_meV_per_atom": 0, "magnetic_order": "none"}, "notes_on_the_results": {"notes": ["The conductivity isn't settled, since in displacements as large as thermal motion's at 600 K the cubic forces are 32.8% of the harmonic ones, and we trust force constants of the lattice at rest only up to 30%. The fitted force constants give no imaginary phonon.", "Its phonons' widths are on average 48.0% of their frequencies, counting none as over 100%, where we trust this perturbation theory only up to 8%. Without four-phonon scattering, whose calculated rates are unsure once they are so high, the mean width would be 14.0%. The solution itself came to 0.44 W/(m K), as a mean over directions. That and the figures below may be far off, and count as no values. In our tests, crystals that were too anharmonic mostly came out at 0.4 to 0.9 times their measured conductivities, but CuI at 4 times. The force constants were fitted to the forces in 118 randomly displaced supercells, with Born charges found by perturbation theory with r²SCAN.", "By direction, the solution came to 0.33 W/(m K) along a, 0.39 along b and 0.61 along c.", "The heat capacity is 1.77 MJ/(m³ K). In displacements as large as classical thermal motion's, the cubic forces are 33% of the harmonic ones. The strongest bonds set that figure, which says little of a loosely held atom. Over all the modes, most of which carry little heat, the phonons' widths are on average 48.0% of their frequencies, and would be 14.0% without four-phonon scattering. Four-phonon collisions make 50% of the scattering of those that carry the heat.", "Half of the heat is carried by phonons below 185 cm⁻¹, and nine tenths below 437, in a spectrum that reaches 601 and whose widest gap runs from 514 to 563. Half is carried by free paths of over 0.33 nm, in modes that hold 6.0% of the heat capacity. Half is carried by phonons that are faster than 2.0 km/s, and half by those that live longer than 0.12 ps. These medians follow whichever modes still carry the heat, so more scattering can raise them.", "By frequency, in steps of 50 cm⁻¹ from zero, the shares of the heat are 29, 10, 5, 8, 5, 5, 11, 11, 10 and 5%, with 1% above 500. By branch, counted from the lowest at each wavevector, the first 6 carry 7, 14, 5, 2, 1 and 2%, and the other 30 together 70%.", "These are the 8 modes with the largest shares of the heat on this mesh of 770 wavevectors, each with its number of equivalent wavevectors, its frequency, speed and lifetime, and their joint share: branch 2 at q = (1/5, 0, 0), ×2, 8 cm⁻¹, 1.4 km/s, 23 ps, 2.7%; branch 2 at q = (1/5, 0, 1/11), ×4, 17 cm⁻¹, 2.3 km/s, 4.9 ps, 2.3%; branch 2 at q = (0, 0, 1/11), ×2, 10 cm⁻¹, 1.9 km/s, 7.2 ps, 1.3%; branch 2 at q = (1/5, 1/7, 1/11), ×8, 20 cm⁻¹, 2.0 km/s, 1.8 ps, 1.2%; branch 3 at q = (0, 0, 1/11), ×2, 19 cm⁻¹, 3.5 km/s, 1.8 ps, 1.0%; branch 2 at q = (1/5, 1/7, 0), ×4, 15 cm⁻¹, 1.8 km/s, 2.9 ps, 0.9%; branch 30 at q = (0, 1/7, 1/11), ×4, 407 cm⁻¹, 12 km/s, 0.08 ps, 0.8%; branch 3 at q = (1/5, 1/7, 1/11), ×8, 28 cm⁻¹, 2.6 km/s, 0.56 ps, 0.6%. The modes nearest Γ also stand for the longer waves that the mesh misses, so their shares, and those of the lowest frequencies, depend on the mesh. The four-phonon rates are sampled at random, so the lifetime and share of a mode that is scattered mostly that way can be far off.", "It would be 66% higher without four-phonon scattering, the same with one isotope of each element, and 1% lower by relaxation times, which treat every collision as resisting the flow. Tunnelling between modes gives 69% of it, or 0.30 W/(m K), which is left out of the shares of the heat above. In grains of 100 nm, whose walls scatter every phonon, it is 0.44 W/(m K), or 100% as much. That includes 0.30 W/(m K) of tunnelling, which was calculated again with the walls' scattering added to the modes' widths. Of the heat in those grains, tunnelling aside, half is carried below 192 cm⁻¹ and nine tenths below 438, and the lowest three branches carry 24%. With tunnelling, the conductivity within such a grain is 0.32 W/(m K) along a, 0.39 along b and 0.61 along c. Tunnelling isn't calculated again for the mean values without four-phonon scattering and with one isotope of each element, but is held at 0.30 W/(m K).", "By the fitted force constants, the lowest optical mode at Γ is 14 cm⁻¹, moving the atoms mostly along c, with 50% of its kinetic energy on O (42% on O1), 32% on Cs and 19% on Pb; and the lowest mode of the waves that double the cell, at the zone-boundary point q = (1, 0, 0), is 7 cm⁻¹, moving the atoms mostly along c, with 93% of its kinetic energy on Cs. Under 40 cm⁻¹ the fit can be off by tens of cm⁻¹, and can hide a weak instability. A mode can be low because its atoms are heavy, so these shares needn't show which atom is held most loosely.", "At 600 K its phonons are strongly damped. Heat then also shifts their frequencies, which is left out, and can change the value by a third or more.", "In its harmonic spectrum, by frozen waves, a mode at Γ or on the zone's boundary is too soft, beside the calculation's noise, to be sure of its frequency or that it's real."]}, "run_times": {"this_property": ["Drawing of randomly displaced supercells: 2 s on 4 vCPUs (AMD EPYC).", "r²SCAN single point, 52 runs: from 9 s (60 atoms, 4 k-points) to 19 s (60 atoms, 2×2×2 k-mesh) on 16 vCPUs (AMD EPYC), summing to 10 min.", "r²SCAN single point, 70 runs: from 14 s (36 atoms, 4 k-points) to 28 s (36 atoms, 2×2×2 k-mesh) on 4 vCPUs (AMD EPYC), summing to 25 min.", "r²SCAN DFPT permittivity and Born charges with their ground state (12 atoms, 72 k-points, further k-points of its own for the field's response): 15 s on 16 vCPUs (AMD EPYC).", "phono3py and FourPhonon, phonon Boltzmann transport with three-phonon scattering and randomly sampled four-phonon processes, after a fit of force constants to given forces (12 atoms, 770 three-phonon q-points): 3.8 min on 16 vCPUs (AMD EPYC).", "Together these used 5.4 vCPU-hours."]}}